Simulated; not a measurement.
{"formula": "CaTa2Ru3", "space_group": "P4/mmm", "property": "Bader charges", "method": {"name": "r²SCAN, with Bader's analysis of the density", "program": "our DFT code", "known_error": "In our tests on over 100 crystals, our DFT code's and VASP's mean charges of an element differed by 0.01 e in the median, and by about 0.3 e at most, in perchlorates, where our DFT code's match a calculation with all the electrons."}, "notes": ["Sites are numbered by element in the order of the structure's list, and are given only where an element's atoms differ by 0.05 e or more.", "A Bader charge is not an oxidation state: in a salt it's usually smaller, and in an alloy it also counts how the atoms share the space.", "Our own script averages the atoms' charges, and gives any maximum of the density on a bond between two like atoms of a non-metal or metalloid to those atoms.", "Electrons between the atoms, as in an electride, count as an atom's unless the density has a maximum there.", "The values leave out spin–orbit coupling."], "structure": {"cell": {"a": 3.18, "c": 10.176}, "sites": [["Ca", "1a", 0, 0, 0], ["Ta", "2g", 0, 0, 0.3382], ["Ru", "1d", 0.5, 0.5, 0.5], ["Ru", "2h", 0.5, 0.5, 0.2066]], "relaxed_in": "r²SCAN", "starting_structure": "a calculated one from the Alexandria database"}, "values": {"mean_charges_e": {"Ca": 1.24, "Ta": 1.34, "Ru": -1.3}, "charges_of_unlike_sites_e": {"Ru1": -1.11, "Ru2": -1.4}, "mean_basin_volumes_Å3": {"Ca": 12.9, "Ta": 13.2, "Ru": 21.2}}, "ground_state": {"method": "r²SCAN", "program": "our DFT code", "energy_above_hull_meV_per_atom": 0, "magnetic_order": "none"}, "run_times": {"this_property": ["Our DFT code, r²SCAN single point with Bader charges (6 atoms, 864 k-points): 20 s on 4 vCPUs (AMD EPYC)."]}}